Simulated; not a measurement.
{"formula": "Ti2PdAu2", "space_group": "Cmcm", "property": "relaxed structure and formation energy", "method": {"name": "r²SCAN", "program": "our DFT code", "known_error": "On alloys and other crystals with few anions or none in our tests, it missed measured formation enthalpies by 0.05 eV per atom and volumes by 1.5% on average. Its competing phases and elements may have used any of our builds. Put on one zero, their energies agreed within 0.13 meV per atom in nine of ten, but about one magnetic run in fifty ended in another state."}, "notes": ["A learned potential took the relaxation's first steps, and DFT finished it. No distortion of lower symmetry was looked for, except any that an order of spins or orbitals brings, so the crystal may be unstable against one.", "The values with spin–orbit coupling rest on a further run, with no atom moved and the spins started along c. All the others leave it out. In our tests on six compounds, our DFT code and VASP differed by 0.01 eV per atom on average in the coupling's effect on the formation energy.", "The hull is built from a list of measured and predicted phases of these elements, in the same method. Most of those were relaxed by a learned potential and then loosely by DFT, which in a few left the potential's cell as it was.", "In our tests the cohesive energies of 22 transition metals missed by 0.4 eV per atom on average, and a compound carries its elements' errors in proportion.", "The states at the Fermi level are averaged over about 0.1 eV.", "The formation energy is relative to ω-Ti (lower in r²SCAN than its usual form), fcc Pd (ferromagnetic in r²SCAN, unlike the real metal; the moments lower that metal by about 10 meV per Pd atom) and fcc Au.", "Our list of phases has no other structure of this formula, so none was compared.", "r²SCAN can give a metal moments that are too large, or that the real one lacks, and can choose the wrong order."], "values": {"formation_energy_eV_per_atom": -0.502, "energy_above_hull_meV_per_atom": 67, "cohesive_energy_eV_per_atom": 4.57, "band_gap_eV": 0.0, "states_at_fermi_level_per_eV_per_atom": 0.55, "unenhanced_sommerfeld_coefficient_mJ_per_K2_per_mol_of_atoms": 1.3, "density_g_per_cm3": 12.05, "volume_Å3_per_atom": 16.42, "magnetic_order": "antiferromagnetic", "kind_of_order_is_decided_in_this_method": true, "net_moment_μB_per_formula_unit": 0.0, "formation_energy_with_spin_orbit_eV_per_atom": -0.521, "band_gap_with_spin_orbit_eV": 0.0, "states_at_fermi_level_with_spin_orbit_per_eV_per_atom": 0.57, "dimensions_of_bonding": 3, "is_polar": false, "nearest_neighbours_Å": {"Ti–Pd": 2.74, "Ti–Au": 2.77}, "neighbours": {"Ti": "4 Pd (1 at 2.74, 2 at 2.80 and 1 at 2.88 Å), 5 Au at 2.77 to 2.98 Å and 3 Ti (1 at 2.84 and 2 at 3.07 Å) [anticuboctahedron]", "Pd": "8 Ti (2 at 2.74, 4 at 2.80 and 2 at 2.88 Å), 2 Au at 2.80 Å and 2 Pd at 2.96 Å [anticuboctahedron]", "Au": "5 Ti at 2.77 to 2.98 Å, 1 Pd at 2.80 Å and 6 Au (2 at 2.88, 2 at 2.90 and 2 at 3.05 Å) [anticuboctahedron]"}, "lowest_mixture_of_other_formulas": [{"formula": "TiPdAu", "space_group": "I4mm", "share_of_atoms": 0.6, "formation_energy_eV_per_atom": -0.63, "structure_is_from": "Alexandria"}, {"formula": "TiAu", "space_group": "Pmma", "share_of_atoms": 0.4, "formation_energy_eV_per_atom": -0.478, "structure_is_from": "the Materials Project"}], "energy_above_that_mixture_meV_per_atom": 67}, "structure": {"cell": {"a": 14.396, "b": 4.85, "c": 4.704}, "sites": [["Ti", "8g", 0.0985, 0.2036, 0.25], ["Pd", "4c", 0, 0.686, 0.25], ["Au", "8g", 0.1948, 0.7009, 0.25]], "relaxed_in": "r²SCAN", "before_relaxation": {"source": "a calculated one, made by putting other elements into a structure from the Materials Project or the Crystallography Open Database and relaxing it with the learned potential PET-OMat", "space_group": "Cmcm", "cell": {"a": 14.415, "b": 4.879, "c": 4.752}, "sites": [["Ti", "8g", 0.099, 0.215, 0.25], ["Pd", "4c", 0, 0.6878, 0.25], ["Au", "8g", 0.1949, 0.7158, 0.25]]}}, "run_times": {"relaxation_and_ground_state": ["The learned potential PET-MAD, first guess at the structure, which DFT may not use (10 atoms): 12 s on 4 vCPUs (AMD EPYC).", "Our DFT code, r²SCAN single point, 9 runs: from 10 s (10 atoms, 192 k-points, spin-polarised, light settings) to 3.1 min (20 atoms, 96 k-points, spin-polarised, light settings) on 4 vCPUs, summing to 6.6 min.", "Our DFT code, r²SCAN single point, 7 runs (spin-polarised): from 8 s (20 atoms, 96 k-points, light settings) to 1.7 min (20 atoms, 288 k-points) on 16 vCPUs, summing to 3.1 min.", "Our DFT code, r²SCAN single point, 4 runs (20 atoms, spin-polarised): from 3 s (270 k-points) to 5 s (288 k-points) on one H100 GPU, summing to 17 s.", "Our DFT code, r²SCAN relaxation (10 atoms, 216 k-points, spin-polarised, 11 steps): 57 s on 4 vCPUs (AMD EPYC 9R45).", "Our DFT code, r²SCAN relaxation, 2 runs (20 atoms, spin-polarised): 4 s (120 k-points, 5 steps) and 6 s (147 k-points, 7 steps) on one H100 GPU.", "Our DFT code, r²SCAN relaxation, 4 runs (spin-polarised): from 27 s (20 atoms, 120 k-points, 6 steps) to 34 s (10 atoms, 216 k-points, 6 steps) on 16 vCPUs, summing to 2.1 min.", "Our DFT code, r²SCAN single point, 4 runs (spin-polarised, light settings): from 78 s to 1.8 min (both of those: 10 atoms, 192 k-points) on 4 vCPUs, summing to 6.2 min.", "Our DFT code, r²SCAN single point, 6 runs (20 atoms, 96 k-points, spin-polarised, light settings): 16 to 71 s each on 16 vCPUs, summing to 3.8 min.", "Our DFT code, r²SCAN single point with band energies (20 atoms, 288 k-points, bands at 148 k-points, spin-polarised): 74 s on 16 vCPUs (Intel Xeon).", "Our DFT code, r²SCAN single point with density of states (20 atoms, 72 k-points, 576-point k-mesh for the density of states, spin-polarised): 1.7 min on 4 vCPUs (Intel Xeon 6975P-C).", "Our DFT code, r²SCAN+SOC single point with density of states (20 atoms, 72 k-points, 576-point k-mesh for the density of states): 15 min on 16 vCPUs (AMD EPYC).", "Together these used 7.8 vCPU-hours and 27 s of an H100."]}}